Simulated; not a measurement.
{"material": "amorphous Zr₈₄Ti₁₆ oxide", "nominal_atomic_percent": {"O": 66.67, "Ti": 5.33, "Zr": 28.0}, "how_its_cells_were_made": "The learned potential PET-MAD-S 1.6 cooled 6 melts of about 100 atoms (starting temperature 3600 to 4000 K) at 78 to 250 K/ps, with its pressure corrected to DFT's, to 45% of their starting temperature, and then to 300 K in a few ps. VASP, in r²SCAN+rVV10 without spin, then relaxed each glass's atoms and volume at 0 K. Springs kept the hot anions from pairing. So fast a quench leaves more disorder than a real glass has, and the composition may really crystallise or unmix.", "cell": "Number 1 of 6. One cell's values scatter about the glass's.", "atoms_in_the_cell": {"O": 66, "Ti": 5, "Zr": 28}, "structure": {"method": "A learned potential's quench, last relaxed in r²SCAN+rVV10 by our DFT code.", "cubic_cell_side_angstrom": 10.542, "positions_angstrom": {"O": [[6.91, 3.04, 7.1], [9.55, 9.22, 3.03], [9.26, 9.8, 5.79], [1.01, 6.42, 7.8], [1.02, 3.45, 2.18], [6.72, 8.09, 6.96], [6.84, 4.04, 9.49], [4.86, 8.06, 10.23], [9.45, 2.97, 9.35], [4.22, 1.27, 6.64], [1.05, 7.35, 0.37], [2.05, 8.46, 8.7], [1.85, 3.97, 7.75], [9.53, 5.99, 9.52], [1.69, 9.11, 6.11], [0.11, 0.7, 4.34], [1.68, 9.69, 1.18], [1.73, 1.44, 6.5], [8.08, 1.16, 0.14], [6.88, 9.32, 9.24], [0.24, 1.12, 1.3], [3.44, 2.88, 0.98], [5.74, 1.29, 9.6], [8.7, 0.71, 8.13], [2.24, 6.45, 5.3], [4.33, 2.37, 4.17], [2.49, 1.33, 2.84], [4.68, 7.13, 5.31], [3.11, 10.53, 9.59], [1.1, 4.7, 10.14], [9.86, 3.83, 4.13], [9.89, 9.3, 10.48], [3.4, 7.47, 1.7], [5.71, 7.12, 3.03], [3.92, 5.37, 10.42], [1.31, 5.84, 2.93], [6.53, 0.05, 6.75], [7.85, 6.11, 4.1], [0.52, 0.09, 8.23], [10.18, 7.37, 4.96], [1.5, 2.06, 9.78], [6.82, 3.54, 4.16], [4.02, 9.33, 4.09], [7.17, 9.66, 2.17], [4.28, 10.34, 1.23], [9.09, 8.15, 7.74], [4.23, 3.44, 8.27], [7.37, 8.6, 4.62], [6.01, 1.6, 1.96], [4.09, 5.24, 3.15], [8.93, 4.31, 1.28], [9.51, 7.0, 1.73], [6.64, 6.39, 8.91], [4.81, 4.19, 5.91], [9.6, 5.37, 6.41], [7.02, 5.48, 6.28], [7.01, 7.1, 0.84], [2.0, 3.82, 4.81], [8.77, 1.71, 2.78], [9.92, 2.98, 6.85], [8.23, 1.67, 5.37], [4.35, 6.43, 7.91], [6.33, 4.69, 1.49], [4.2, 8.97, 7.27], [1.47, 8.49, 3.38], [6.1, 0.35, 4.35]], "Ti": [[0.43, 9.05, 4.7], [0.06, 1.99, 2.91], [7.81, 9.65, 7.71], [0.09, 8.68, 1.49], [5.6, 7.82, 8.56]], "Zr": [[2.74, 7.31, 7.03], [2.61, 10.47, 7.64], [0.23, 5.33, 1.28], [7.75, 7.73, 2.66], [3.07, 3.04, 6.41], [2.91, 8.62, 0.06], [2.41, 1.08, 0.74], [6.33, 10.54, 0.46], [5.81, 5.53, 4.45], [7.35, 2.16, 8.98], [7.82, 5.49, 10.52], [3.24, 7.37, 3.68], [5.69, 4.78, 7.82], [10.23, 1.03, 6.49], [5.51, 9.13, 5.54], [0.58, 5.4, 4.74], [0.07, 7.77, 9.03], [2.9, 3.82, 9.76], [2.97, 3.49, 3.0], [5.9, 1.93, 5.67], [8.46, 3.79, 5.58], [10.54, 4.46, 8.28], [7.31, 3.08, 2.19], [10.12, 1.09, 9.87], [4.42, 0.55, 3.09], [8.36, 7.13, 5.97], [5.05, 6.35, 1.18], [8.26, 0.04, 4.02]]}}, "density": {"method": "The volume that VASP's r²SCAN+rVV10 gave after the learned potential's quench.", "known_error": "It was 4% from the measured density (root mean square) in 45 oxide glasses and dense films.", "g_per_cm3": 5.46}, "thermal_conductivity": {"method": "Calculated by the harmonic theory of Allen and Feldman, in r²SCAN+rVV10 without spin, by our plane-wave PAW DFT code. That relaxed the cell's atoms again at its volume, to 0.003 eV/Å, and found its force constants by perturbation theory, at 500 eV and Γ. They were interpolated to 4×4×4 wavevectors, with the long-ranged forces of the Born charges. A mode's diffusivity sums its couplings to the others by the heat flux, and we gave that sum's delta function a Gaussian's standard deviation of 1.2 meV, which is four spacings of the lower half of the modes. The modes have Bose–Einstein statistics, and the structure is frozen at every temperature. Anharmonicity, the long free paths of sound waves, any electrons' heat and a film's interfaces are left out.", "known_error": "It usually reads low, and it failed its check on films. For about 55 bulk oxide glasses at room temperature, it gave a median 0.8 of the measured value, and 0.65 to 1.1 for eight in ten. About a quarter of those were measured as diffusivities, which we multiplied by our own heat capacities. For 19 oxide and nitride films the median was 0.8 too, but that range was 0.5 to 1.6, and it predicted the changes between one laboratory's films no better than assuming none. In–Zn and In–Ga–Zn oxides read 0.45 to 0.75, and no oxide of Hf or Zr could be checked. Other temperatures are nearly unchecked, and the cold values can be much lower still, as Si₃N₄'s was at 100 K.", "at_300_k_w_per_m_k": 1.11, "along_x_y_and_z_at_300_k_w_per_m_k": [1.13, 1.08, 1.12], "by_temperature_w_per_m_k": {"100 K": 0.506, "150 K": 0.741, "200 K": 0.909, "250 K": 1.03, "300 K": 1.11, "400 K": 1.21, "500 K": 1.26, "600 K": 1.3}}, "dielectric_response": {"method": "Perturbation theory in r²SCAN+rVV10 by our DFT code, on a shifted 2×2×2 mesh, with the ions' part from the harmonic modes at Γ. One soft mode can dominate that part in a cell.", "known_error": "These weren't themselves checked against measurements. In 356 oxide cells both constants were a median 2% above those of a method in VASP, whose static constant erred by about 25% against measured oxides. That one was 1.6 to 1.8 times too high for five of nine films with much La or Zr, and only 0.4 to 0.6 of the four highest measured constants, those of Nb₂O₅, SrTa₂O₆, LaLuO₃ and a bismuth borate.", "electronic_dielectric_constant": 5.04, "static_dielectric_constant": 27.4, "mean_born_charges_e": {"O": -2.63, "Ti": 5.05, "Zr": 5.29}}, "notes_on_the_results": {"remarks": ["2 of the 6 melts showed Bragg peaks at first, and ended amorphous only when cooled again, faster."]}, "run_times": ["r²SCAN+rVV10 relaxation, perturbation theory with a field and Allen–Feldman sums in our DFT code (99 atoms): 527 s on 16 vCPUs (AMD EPYC)."]}